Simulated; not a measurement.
{"formula": "CaY3Mn4Si4", "space_group": "P4mm", "property": "relaxed structure and formation energy", "method": {"name": "r²SCAN", "program": "dft", "known_error": "On magnetic metals in our tests, it missed measured formation enthalpies by 0.08 eV per atom and volumes by 2% on average. Its competing phases and elements may have used any of our builds. Put on one zero, their energies agreed within 0.13 meV per atom in nine of ten, but about one magnetic run in fifty ended in another state."}, "notes": ["A learned potential took the relaxation's first steps, and DFT finished it. No distortion of lower symmetry was looked for, except any that an order of spins or orbitals brings, so the crystal may be unstable against one.", "The hull is built from a list of measured and predicted phases of these elements, in the same method. Most of those were relaxed by a learned potential and then loosely by DFT, which in a few left the potential's cell as it was.", "In our tests the cohesive energies of 22 transition metals missed by 0.4 eV per atom on average, and a compound carries its elements' errors in proportion.", "The states at the Fermi level are averaged over about 0.1 eV.", "A label such as Y1 counts that element's sites, in the structure's order.", "Our list of phases has no other structure of this formula, so none was compared.", "r²SCAN can give a metal moments that are too large, or that the real one lacks, and can choose the wrong order.", "r²SCAN's large moments on Mn made several metals' volumes over 5% too large in our tests."], "structure": {"cell": {"a": 4.051, "c": 14.335}, "sites": [["Ca", "1a", 0, 0, 0], ["Y", "1a", 0, 0, 0.503], ["Y", "1b", 0.5, 0.5, 0.1612], ["Y", "1b", 0.5, 0.5, 0.6568], ["Mn", "2c", 0.5, 0, 0.331], ["Mn", "2c", 0.5, 0, 0.8283], ["Si", "1a", 0, 0, 0.2217], ["Si", "1a", 0, 0, 0.7179], ["Si", "1b", 0.5, 0.5, 0.4405], ["Si", "1b", 0.5, 0.5, 0.935]], "relaxed_in": "r²SCAN", "before_relaxation": {"source": "a calculated one, made by putting other elements into a structure from the Materials Project or the Crystallography Open Database and relaxing it with the learned potential PET-OMat", "space_group": "P4mm", "cell": {"a": 3.951, "c": 14.287}, "sites": [["Ca", "1a", 0, 0, 0], ["Y", "1a", 0, 0, 0.4988], ["Y", "1b", 0.5, 0.5, 0.1731], ["Y", "1b", 0.5, 0.5, 0.6653], ["Mn", "2c", 0.5, 0, 0.3344], ["Mn", "2c", 0.5, 0, 0.8279], ["Si", "1a", 0, 0, 0.2355], ["Si", "1a", 0, 0, 0.7289], ["Si", "1b", 0.5, 0.5, 0.4352], ["Si", "1b", 0.5, 0.5, 0.9241]]}}, "values": {"formation_energy_eV_per_atom": -0.614, "energy_above_hull_meV_per_atom": 22, "cohesive_energy_eV_per_atom": 4.45, "band_gap_eV": 0.0, "states_at_fermi_level_per_eV_per_atom": 0.52, "unenhanced_sommerfeld_coefficient_mJ_per_K2_per_mol_of_atoms": 1.23, "density_g_per_cm3": 4.51, "volume_Å3_per_atom": 19.6, "magnetic_order": "antiferromagnetic", "kind_of_order_is_decided_in_this_method": true, "net_moment_μB_per_formula_unit": 0.0, "dimensions_of_bonding": 3, "is_polar": true, "nearest_neighbours_Å": {"Mn–Si": 2.54, "Y–Si": 2.99, "Ca–Si": 3.01}, "neighbours": {"Ca": "5 Si (4 at 3.01 and 1 at 3.18 Å), 4 Mn at 3.19 Å and 4 Y at 3.68 Å", "Y1 and Y3": "5 Si at 3.00 to 3.10 Å, 4 Mn at 3.19 Å and 4 Y at 3.61 Å", "Y2": "5 Si (4 at 2.99 and 1 at 3.24 Å), 4 Mn at 3.17 Å and 4 Ca at 3.68 Å", "Mn1": "4 Si at 2.56 Å, 4 Mn at 2.86 Å and 4 Y (2 at 3.17 and 2 at 3.19 Å)", "Mn2": "4 Si (2 at 2.54 and 2 at 2.57 Å), 4 Mn at 2.86 Å, 2 Y at 3.19 Å and 2 Ca at 3.19 Å", "Si1": "4 Mn at 2.56 Å, 4 Y at 2.99 Å and 1 Ca at 3.18 Å", "Si2 and Si3": "4 Mn at 2.56 to 2.57 Å and 5 Y at 3.00 to 3.10 Å", "Si4": "4 Mn at 2.54 Å, 4 Ca at 3.01 Å and 1 Y at 3.24 Å"}, "lowest_mixture_of_other_formulas": [{"formula": "YMnSi", "space_group": "P4/nmm", "share_of_atoms": 0.75, "formation_energy_eV_per_atom": -0.673, "structure_is_from": "the Materials Project"}, {"formula": "CaMnSi", "space_group": "P4/nmm", "share_of_atoms": 0.25, "formation_energy_eV_per_atom": -0.525, "structure_is_from": "the Materials Project"}], "energy_above_that_mixture_meV_per_atom": 22}, "notes_on_the_results": {"notes": ["The formation energy is relative to fcc Ca, hcp Y (ferromagnetic in r²SCAN, unlike the real metal; the moments lower that metal by about 40 meV per Y atom), antiferromagnetic δ-Mn (lower in r²SCAN than its usual form) and diamond Si."]}, "run_times": {"relaxation_and_ground_state": ["r²SCAN single point, 11 runs (12 atoms): from 18 s (50 k-points, spin-polarised) to 46 s (256 k-points, spin-polarised, light settings) on 4 vCPUs, summing to 5.3 min.", "r²SCAN single point, 25 runs (spin-polarised): from 13 s (12 atoms, 196 k-points, light settings) to 86 s (24 atoms, 100 k-points, light settings) on 16 vCPUs, summing to 13 min.", "r²SCAN relaxation, 8 runs (spin-polarised): from 18 s (12 atoms, 168 k-points, 3 steps) to 84 s (24 atoms, 100 k-points, 6 steps) on 16 vCPUs, summing to 5.8 min.", "r²SCAN single point with band energies (12 atoms, 392 k-points, bands at 190 k-points, spin-polarised): 53 s on 16 vCPUs (AMD EPYC).", "Together these used 5.7 vCPU-hours."]}}